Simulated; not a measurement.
{"formula": "Li6O(PO4)Br", "space_group": "F-43m", "property": "surface energy and band edges", "of": {"face": "(1 1 1)", "terminations": ["Br, with 3 Li at 0.08 Å beneath it as cut", "3 O, with P at 0.52 Å beneath it as cut"]}, "method": {"name": "r²SCAN on a slab", "program": "dft"}, "notes": ["The cut breaks 10.1 Li–Br (2.93 Å) and 10.1 Li–O (1.96 Å) bonds per nm², for the two new faces together.", "The slab's two sides differ, so its energy and stress are their means, and any pair of numbers is in the order of the terminations.", "The slab is bare and stoichiometric. A learned potential (PET-OMat) chose its cut.", "The remaining notes are on the crystal's structure and ground state.", "The gap in r²SCAN is typically 20 to 30% too narrow, by our tests."], "caution": "Some of these results are doubtful; see the notes after them.", "values": {"mean_surface_energy_J_per_m2": null, "ionisation_energy_eV": null, "electron_affinity_eV": null}, "structure": {"cell": {"a": 8.271}, "sites": [["Li", "24f", 0.2329, 0, 0], ["P", "4c", 0.25, 0.25, 0.25], ["O", "4a", 0, 0, 0], ["O", "16e", 0.3579, 0.3579, 0.3579], ["Br", "4d", 0.75, 0.75, 0.75]], "relaxed_in": "r²SCAN", "starting_structure": "a calculated one from the Materials Project", "slab": {"atoms": 65, "thickness_A": 23.9, "surface_cell": {"a": 5.85, "b": 5.85, "gamma": 120.0}}}, "ground_state": {"method": "r²SCAN", "program": "dft", "energy_above_hull_meV_per_atom": 0, "magnetic_order": "none"}, "notes_on_the_results": {"notes": ["As cut, the slab has an electric field inside, from a polar cut or from charge that passes between its sides, and it wasn't relaxed. Another termination of this face needn't have one. Such a field tilts a slab's levels, and makes its energy depend on its thickness. So its figures are unreliable, and none is given as a value."], "on_the_method": {"known_error": "None applies, since it gives no value."}}, "run_times": {"this_property": ["The learned potential PET-OMat, first guess at the structure, which DFT may not use (13 atoms): 11 s on 4 vCPUs (AMD EPYC).", "The learned potential PET-OMat, screening and relaxations of candidate slabs, 5 runs (at most 128 atoms): from 2.8 min (1 face) to 6.0 min (8 faces) on 16 vCPUs (AMD EPYC), summing to 20 min.", "r²SCAN relaxation in a fixed cell, 4 runs (6 k-points, cell with vacuum): from 19 s (78 atoms, 4 steps) to 80 s (130 atoms, 6 steps) on 16 vCPUs (AMD EPYC), summing to 2.8 min.", "r²SCAN single point, 13 runs: from 13 s (65 atoms, 16 k-points, cell with vacuum) to 5.8 min (182 atoms, 30 k-points, cell with vacuum) on 16 vCPUs (AMD EPYC), summing to 15 min.", "r²SCAN single point, 8 runs: from 9 s (13 atoms, 108 k-points) to 2.6 min (13 atoms, 1,750 k-points) on 4 vCPUs (AMD EPYC), summing to 5.2 min.", "r²SCAN single point with band energies, 2 runs (cell with vacuum): 46 s (78 atoms, 12 k-points, bands at 22 k-points) and 1.9 min (130 atoms, 8 k-points, bands at 18 k-points) on 16 vCPUs (AMD EPYC).", "r²SCAN single point with band energies (13 atoms, 4×4×4 k-mesh, bands at 1 k-point): 6 s on 4 vCPUs (AMD EPYC).", "HSE06 single point with band energies (13 atoms, 4×4×4 k-mesh, bands at 1 k-point): 13 s on 16 vCPUs (AMD EPYC).", "HSE06 single point, 2 runs (cell with vacuum): 39 s (52 atoms, 6 k-points) and 74 s (91 atoms, 3 k-points) on 16 vCPUs (AMD EPYC).", "Together these used 12 vCPU-hours.", "These runs were for 5 cuts of its faces together."]}}